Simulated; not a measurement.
{"formula": "Ce7Rh3", "space_group": "P6_3mc", "property": "magnetic ordering temperature, exchange couplings and magnons", "method": {"name": "r²SCAN linear response, with a classical Monte Carlo", "program": "The DFT code and UppASD 6.0.2"}, "notes": ["These values belong to the calculated collinear order, which may well not be the real one, and another order would have others.", "The spins are turned slightly, with all the electrons free to relax, and the energy is mapped on E = −Σ J e·e over pairs of unit vectors, so a positive J favours parallel spins.", "The response is on a k-mesh of 200 points, with 212 empty bands and a smearing of 0.1 eV.", "The Curie–Weiss temperature is much rougher than an ordering temperature, and can have the wrong sign where couplings compete.", "An element's sites are numbered as they come in the structure.", "The remaining notes are on the crystal's structure and ground state.", "r²SCAN leaves the 4f electron of trivalent Ce at the Fermi level, which can make an insulator a metal. A partly filled 4f shell has several states in r²SCAN, and a calculation can end in one that is up to 0.1 eV per atom above the lowest.", "r²SCAN can give a metal moments that are too large, or that the real one lacks, and can choose the wrong order."], "caution": "Some of these results are doubtful; see the notes after them.", "values": {"curie_temperature_K": null}, "structure": {"cell": {"a": 9.817, "c": 6.454}, "sites": [["Ce", "2b", "1/3", "2/3", 0], ["Ce", "6c", 0.1252, 0.8748, 0.242], ["Ce", "6c", 0.4637, 0.5363, 0.5252], ["Rh", "6c", 0.1866, 0.8134, 0.7651]], "relaxed_in": "r²SCAN", "starting_structure": "a calculated one from the Materials Project"}, "measured": ["The measured magnetic order is ferromagnetic, at 4.2 K, from magnetisation curves, on a polycrystal (Tsutaoka et al., Acta Physica Polonica B, 2003).", "The measured Curie temperature is 6.8 K (quoted by Tsutaoka et al., Acta Physica Polonica B, 2003).", "A real order can be non-collinear, or repeat over a longer distance than any of the few arrangements that are calculated."], "ground_state": {"method": "r²SCAN", "program": "dft", "energy_above_hull_meV_per_atom": 0, "magnetic_order": "ferromagnetic"}, "notes_on_the_results": {"notes": ["Because of the f moments of Ce, none of the figures below is given as a value.", "In this calculation it is a metal. Its spins are Ce1 1.16, Ce2 1.08 and Ce3 1.20 μB, as the DFT code shares out the whole cell's spin among its atoms, which gives them much of what they induce around them. Spin–orbit coupling is left out, and the functional describes the f moments of Ce badly, so what follows may be far from the truth.", "The chief couplings in meV, each with the first atom's number of such neighbours: Ce1–Ce3 +6.89 (3 at 3.45 Å), +1.15 (3 at 3.78 Å), +3.30 (3 at 4.05 Å); Ce3–Ce3 +4.03 (2 at 3.45 Å); Ce2–Ce3 +3.64 (2 at 3.60 Å), +3.30 (2 at 3.77 Å); Ce2–Ce2 +2.04 (2 at 3.69 Å); Ce1–Ce2 +3.99 (3 at 3.87 Å). They are chosen by strength, number and nearness, and the strongest left out is Ce3–Ce3 +2.01 (2 at 3.84 Å).", "All of one atom's couplings add up to: Ce1 +37.9, Ce2 +19.2, Ce3 +29.9 meV. The model fades them out between 7 and 14 Å, and each sum is of the faded ones, though the chief couplings are given whole.", "In the model this order is stable against every small turn, so no spiral, canting or other order lies lower.", "In a classical Monte Carlo (UppASD) it orders at 63 K, against 108 K in mean field. Moments this small change their size as they turn, which the model leaves out, so the temperatures may be wrong by a factor of two or more. Couplings that oppose this order cancel 38% of those that favour it. The Monte Carlo's figure is sensitive to errors in that share. The Curie–Weiss temperature is +104 K.", "Magnons, by UppASD's linear spin-wave theory without anisotropy: their band is 90 meV wide, and the stiffness D of ħω = Dq² is 18 meV Å², the geometric mean of three principal values that run from 2.0 to 54. That is an exchange stiffness A of 0.22 pJ/m. The higher magnons would be broadened by the electrons' spin flips. The model holds these small moments at a fixed size, so its magnons may be far off."]}, "run_times": {"this_property": ["r²SCAN single point (20 atoms, 45 k-points, spin-polarised, light settings): 11 min on 4 vCPUs (AMD EPYC).", "r²SCAN single point with exchange couplings (20 atoms, 200 k-points, spin-polarised): 77 min on 32 vCPUs (AMD EPYC).", "UppASD, classical Heisenberg Monte Carlo temperature scan with the model's ground state and spin waves (14 spins and 2,134 couplings per cell, supercells of some thousands of spins): 55 s on 16 vCPUs (AMD EPYC).", "Together these used 42 vCPU-hours."]}}